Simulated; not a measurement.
{"formula": "ScZr4Se8", "space_group": "R-3m", "property": "orbital make-up of the electronic states", "method": {"name": "r²SCAN, with Löwdin's projections of the states", "program": "our DFT code", "known_error": "In our tests on 61 crystals, our DFT code and VASP agreed within 0.05 eV on a centre and 1 point on a share nine times in ten, but another choice of orbitals often changes a share by 10 to 60% of itself, and typically moves a centre by 0.1 eV, or by 0.3 for an early metal's d and 0.7 for a metal's p."}, "notes": ["Our DFT code projects the states on free atoms' orbitals, made orthogonal by Löwdin's method, and our own script averages over energy, so counts and shares are approximate.", "A shell's centre is the mean energy of the middle 80% of its filled states, over all its element's atoms, and its marks are the means around their 10% and 90% points. Its count includes its share of the bonds, so a formally empty shell has one too.", "Energies are from the Fermi level, and states are counted down to −17 eV. A shell may have gaps between its marks, so its centre is a mean and needn't be a level. Weight in a distant band can pull a mark far out, and the centre too.", "Densities of states are of both spins, and are converged to about 5%, except beside narrow peaks and in dips. Those at the Fermi level are averaged over about 0.1 eV, so beside a steep edge they take in its tail.", "The rest of the states lies in shells that aren't named, such as most elements' outer s, or in no orbital, as between the atoms. Most metals' empty p shells aren't projected on, so their neighbours' counts and shares take in part of that weight.", "The d shell of Sc is wide enough to take in part of the neighbours' states, so its weight in the filled states and at the Fermi level can be too high.", "These states are calculated without spin–orbit coupling, which would split Se 4p."], "values": {"filled_shells": {"Sc 3d": {"electrons_per_atom": 1.8, "centre_eV": null, "lower_mark_eV": null, "upper_mark_eV": -0.4}, "Zr 4d": {"electrons_per_atom": 2.8, "centre_eV": null, "lower_mark_eV": null, "upper_mark_eV": -0.4}, "Se 4p": {"electrons_per_atom": 4.5, "centre_eV": -3.87, "lower_mark_eV": -5.4, "upper_mark_eV": -2.3}}, "states_at_the_fermi_level_per_eV_per_atom": 0.38, "mean_states_per_eV_per_atom_in_ranges_from_the_fermi_level": {"−1.5 to 0 eV": 0.16, "−0.3 to 0 eV": 0.35, "0 to 0.3 eV": 0.46, "0 to 1.5 eV": 0.65}, "shares_at_the_fermi_level_percent": {"Zr 4d": 69, "Se 4p": 16, "Sc 3d": 11, "the rest": 5}, "states_at_the_fermi_level_per_eV_per_atom_of_its_element": {"Sc 3d": 0.54, "Zr 4d": 0.85, "Se 4p": 0.098}}, "structure": {"cell": {"a": 7.531, "c": 19.188}, "sites": [["Sc", "3a", 0, 0, 0], ["Zr", "3b", 0, 0, 0.5], ["Zr", "9d", 0.5, 0, 0.5], ["Se", "6c", 0, 0, 0.2485], ["Se", "18h", 0.1648, 0.8352, 0.5856]], "relaxed_in": "r²SCAN", "starting_structure": "a calculated one from the Alexandria database"}, "ground_state": {"method": "r²SCAN", "program": "our DFT code", "energy_above_hull_meV_per_atom": 2, "magnetic_order": "none"}, "notes_on_the_results": {"notes": ["Part of Sc 3d lies far down, among the s bands, which pull its lower mark down to −9.0 eV, and can pull its centre too, which comes out at −3.54 eV, so neither is given as a value.", "Part of Zr 4d lies far down, among the s bands, which pull its lower mark down to −9.3 eV, and can pull its centre too, which comes out at −3.67 eV, so neither is given as a value.", "Within 1.5 eV of the Fermi level the density of states, per eV and atom and averaged over about 0.1 eV, is highest (1.44) at the upper end of that range. Within 1.5 eV of the Fermi level it is lowest (0.002) at −1.20 eV."]}, "run_times": {"this_property": ["Our DFT code, r²SCAN single point with density of states (13 atoms, 6×6×6 k-mesh, 11×11×11 k-mesh for the density of states): 32 s on 16 vCPUs (AMD EPYC)."]}}